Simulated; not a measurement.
{"formula": "BaAg2GeSe2S2", "space_group": "C2", "property": "electric field gradients and quadrupole couplings", "method": {"name": "r²SCAN+rVV10", "program": "dft", "known_error": "In our tests on 74 crystals, 83 quadrupole couplings of various elements lay typically 10% from the measured ones, and within 25% four times in five, though small ones can be far off."}, "notes": ["The gradients are for atoms at rest. Vzz is the tensor's principal value of largest size. A coupling is the size of eQVzz/h, for the isotope's tabulated quadrupole moment Q (Stone, IAEA, INDC(NDS)-0833, 2021). A site's number counts its element's sites in the structure's order.", "The remaining notes are on the crystal's structure and ground state.", "r²SCAN+rVV10 puts Cu's and Ag's filled d levels too high, so such a compound's gap is typically 0.6 to 1.1 eV too narrow, and can close."], "structure": {"cell": {"a": 9.76, "b": 8.09, "c": 6.895, "beta": 133.08}, "sites": [["Ag", "2a", 0, 0, 0], ["Ag", "2a", 0, 0.3772, 0], ["Ba", "2b", 0, 0.7031, 0.5], ["Ge", "2b", 0, 0.212, 0.5], ["Se", "4c", 0.1964, 0.0455, 0.8846], ["S", "4c", 0.1829, 0.3656, 0.489]], "relaxed_in": "r²SCAN+rVV10", "starting_structure": "a calculated one from the Open Quantum Materials Database"}, "values": {"sites": {"Ag1": {"Vzz_1e21_V_per_m2": -13.6, "asymmetry": 0.57}, "Ag2": {"Vzz_1e21_V_per_m2": -12.3, "asymmetry": 0.47}, "Ba": {"Vzz_1e21_V_per_m2": -3.19, "asymmetry": 0.43, "isotope": "137Ba", "quadrupole_coupling_size_MHz": 18.2, "highest_NQR_line_MHz": 9.39}, "Ge": {"Vzz_1e21_V_per_m2": -2.11, "asymmetry": 0.09, "isotope": "73Ge", "quadrupole_coupling_size_MHz": 9.99, "highest_NQR_line_MHz": 1.66}, "Se": {"Vzz_1e21_V_per_m2": 28.3, "asymmetry": 0.68}, "S": {"Vzz_1e21_V_per_m2": 12.7, "asymmetry": 0.66, "Vzz_axis": "towards a neighbouring Ge", "isotope": "33S", "quadrupole_coupling_size_MHz": 21.3, "highest_NQR_line_MHz": 11.4}}}, "ground_state": {"method": "r²SCAN+rVV10", "program": "dft", "energy_above_hull_meV_per_atom": 4, "magnetic_order": "none"}, "notes_on_the_results": {"notes": ["By Löwdin's projections, S's p orbital along the axis of Vzz holds 1.32 electrons, and the two across it 1.71 each on average. These counts move charge from anions to cations, so they compare only between sites with like neighbours, and to about 0.03 electron. In our tests such counts followed large changes of a gradient, but not always those of about 10%."]}, "run_times": {"this_property": ["r²SCAN+rVV10 single point with electric field gradients (8 atoms, 192 k-points): 33 s on 4 vCPUs (AMD EPYC).", "r²SCAN+rVV10 single point (8 atoms, 192 k-points): 42 s on 4 vCPUs (AMD EPYC).", "Together these used 5.0 vCPU-minutes."]}}